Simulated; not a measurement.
{"material": "amorphous SiO₂/largely crystalline HfO₂ with an oxide layer of 75% Sc and 25% La", "family": "dipole layers between amorphous silica and largely crystalline hafnia", "design": {"dopant": "La", "codopant": "Sc", "share": 75}, "added_cations_1e14_per_cm2": {"La": 1.81, "Sc": 5.44}, "method": "Learned potentials made this structure. NEP89 quenched the two films, and PET-MAD relaxed them, and then, with every mass set to 25 u, melted the middle of the stack at 5000 K, held it at 3200 K for 4.5 ps, cooled it to 1400 K in 9 ps and then to 100 K, and relaxed it. r²SCAN at 500 eV (PAW, Γ point, dipole correction) then relaxed it for up to 12 steps, towards 0.12 eV/Å. Atoms tagged 0 stayed where the potentials put them, and those tagged 2 moved as one body. The undoped stacks' and crystalline oxides' values were calculated beforehand in the DFT code, with the same PAW files. A threshold shift is the vacuum step of a blank, which is the same stack with a layer of HfO₂, less this stack's.", "check_against_measurements": "This method missed its check: for six elements, differences between mean shifts were 0.32 V off, where 0.25 was allowed and predicting no change gives 0.44. That supports a large change's direction, and not its size. The other quantities are unchecked. Measured with Sc alone, in other stacks: −0.05 V for a whole film of its oxide, with fixed charge taken out (Adachi et al., ECS Transactions 11(4), 157, 2007).", "limits": "There is no silicon channel, gate metal or fixed charge, and the layer was put at the interface by hand. The potentials have no explicit long-range electrostatics. PET-MAD's energies favour large dipoles more than r²SCAN's do, so it probably exaggerates differences between layers. The slab's free faces can set its gap. The melt's height is fixed by an assumed volume for each oxide, which the added thickness mostly repeats.", "note": "This is one small glass. Its step scatters from glass to glass by 0.6 to 1.2 V, depending on the layer, so only the mean of many is a prediction. A state's shares are as the DFT code divides it among the atoms, and another division would give other shares.", "zero_of_the_shifts": "The blank only adds HfO₂ to HfO₂, which should shift nothing, yet its vacuum step lies 0.26 ± 0.05 V from that of the stack with no layer, for an unknown cause. So the zero of these shifts is unsure by about that much, and those from the blank were mostly more negative than the measured ones.", "threshold_shift_of_all_cells_V": {"mean": -0.344, "standard_error": 0.061, "cells": 128, "mean_from_the_stack_with_no_layer": -0.079}, "r2SCAN": {"vacuum_step_hafnia_less_silica_eV": -1.65, "slab_gap_eV": 4.265, "highest_filled_state_shares": {"Si": 0.04, "O": 0.93, "Hf": 0.0, "Sc": 0.02, "La": 0.01}, "lowest_empty_state_shares": {"Si": 0.01, "O": 0.39, "Hf": 0.3, "Sc": 0.29, "La": 0.01}, "threshold_shift_V": -0.267, "largest_force_left_eV_per_angstrom": 0.096, "dopants": {"La": {"effective_coordination_number": 5.13, "oxygen_bond_angstrom": 2.417, "share_of_its_oxygens_on_Si": 0.4, "share_of_its_oxygens_on_Hf": 0.6}, "Sc": {"effective_coordination_number": 4.97, "oxygen_bond_angstrom": 2.072, "share_of_its_oxygens_on_Si": 0.35, "share_of_its_oxygens_on_Hf": 0.69}}, "Si_O_Si_bridges": 42, "oxygens_on_one_Si": 12, "O_O_bonds": 0}, "structure_from_the_learned_potentials": {"cell_angstrom": [10.5, 10.5, 29.0], "elements": "Si Si O O Si O Si O O O O O Si O O O Si O O O O Si O O Si O O O O O Si O O O O O O Si O O Si O O O Si O O O O O O Si O Si O O O Si O Si Si O Si Si Si Si Si O Si O Si O O O O Hf O Hf O O Hf O O Hf Hf Hf O Hf Hf O Hf O O O O O O O O Hf Hf O O O Hf Hf O Hf O O O O O Hf O O Hf Hf O O O Hf O O O O O Hf O O O Hf Hf O O O O Hf Hf Hf O O O O Sc Sc O O O O O O O Sc O Sc Sc O O La O Sc O La", "tags": "11101100101010010100111100111001100011101110011100100000011110100000011022212222111112112111122221212221221222112112221111211121112221221121212111111111111111111111", "positions_angstrom": [[0.704, 7.988, 10.42], [0.788, 5.052, 11.414], [9.643, 7.776, 9.977], [8.092, 8.083, 7.84], [0.197, 2.709, 9.233], [10.167, 8.53, 14.609], [3.524, 4.917, 7.865], [3.116, 3.634, 6.921], [1.797, 8.645, 9.414], [4.098, 6.416, 5.374], [4.385, 3.115, 11.577], [0.769, 2.7, 5.944], [10.424, 0.236, 11.407], [2.774, 8.664, 6.344], [2.64, 6.227, 7.506], [7.654, 1.528, 9.788], [5.498, 5.743, 6.006], [0.248, 4.036, 10.205], [1.29, 6.825, 5.418], [4.812, 10.078, 5.938], [4.227, 8.562, 10.479], [3.435, 3.853, 12.731], [1.241, 6.514, 10.802], [2.911, 0.271, 10.816], [6.309, 0.128, 6.132], [5.06, 5.32, 7.512], [7.659, 5.705, 11.701], [4.244, 5.113, 13.388], [3.542, 4.384, 9.396], [6.863, 2.955, 7.575], [2.055, 2.389, 6.901], [5.182, 2.184, 9.33], [0.375, 0.832, 12.851], [10.346, 6.828, 7.759], [1.585, 2.335, 8.459], [8.13, 5.674, 8.853], [0.629, 9.226, 11.511], [7.541, 0.601, 11.112], [7.415, 2.687, 14.835], [6.619, 6.899, 5.95], [6.984, 1.423, 13.942], [0.021, 1.374, 10.216], [6.459, 7.337, 10.146], [3.594, 10.123, 8.373], [2.75, 7.057, 6.113], [0.045, 3.432, 15.897], [6.032, 4.601, 10.072], [6.307, 10.05, 10.915], [6.418, 1.572, 5.372], [9.166, 7.465, 5.518], [7.406, 1.608, 12.373], [3.431, 10.082, 6.766], [10.021, 4.987, 6.007], [7.791, 7.989, 6.232], [2.642, 0.963, 6.402], [6.151, 4.342, 5.398], [6.517, 0.387, 7.717], [3.431, 6.049, 14.585], [8.876, 10.262, 11.352], [3.113, 9.542, 9.792], [4.803, 3.586, 10.047], [9.66, 3.036, 7.928], [7.104, 5.809, 10.206], [9.029, 7.041, 8.679], [10.364, 6.546, 6.148], [6.956, 3.012, 5.942], [6.589, 1.735, 8.602], [8.534, 3.008, 5.545], [9.867, 3.431, 6.353], [2.131, 4.315, 11.966], [5.744, 8.493, 11.042], [7.341, 9.453, 5.679], [5.883, 7.363, 23.621], [8.275, 9.112, 21.614], [3.075, 0.362, 23.569], [5.413, 3.689, 18.227], [5.554, 2.113, 21.81], [9.692, 0.359, 22.099], [5.882, 0.364, 23.622], [3.026, 9.114, 21.612], [8.669, 9.252, 15.834], [9.866, 0.348, 15.658], [1.346, 5.206, 18.64], [2.856, 1.912, 19.366], [0.927, 10.238, 14.383], [7.026, 9.112, 23.199], [9.032, 5.424, 17.745], [8.262, 2.253, 19.48], [4.441, 7.363, 22.095], [4.292, 5.456, 18.028], [2.967, 9.128, 19.511], [9.509, 8.592, 17.601], [4.288, 9.05, 18.034], [5.554, 5.612, 21.809], [3.025, 2.114, 21.612], [0.633, 0.36, 23.625], [3.025, 5.616, 21.612], [6.538, 4.506, 16.794], [8.323, 3.864, 23.573], [8.202, 5.577, 19.533], [1.778, 5.61, 23.2], [5.882, 3.864, 23.623], [0.303, 9.112, 21.812], [0.678, 6.196, 16.272], [7.028, 5.612, 23.2], [1.778, 2.111, 23.199], [4.62, 7.053, 15.079], [7.027, 2.112, 23.2], [0.633, 3.861, 23.627], [3.073, 3.863, 23.568], [5.018, 10.445, 16.019], [4.194, 7.388, 20.054], [8.275, 2.114, 21.615], [8.458, 4.028, 16.182], [4.156, 2.018, 17.612], [3.075, 7.363, 23.571], [9.69, 7.36, 22.1], [4.442, 3.864, 22.095], [4.331, 0.417, 19.873], [9.393, 3.865, 20.045], [7.118, 7.304, 19.175], [3.027, 5.813, 19.523], [0.303, 5.611, 21.813], [6.82, 4.138, 19.567], [8.921, 2.434, 17.612], [9.577, 7.288, 19.932], [0.302, 2.111, 21.814], [5.409, 0.254, 17.968], [3.925, 3.77, 19.878], [1.786, 0.243, 19.246], [0.634, 7.361, 23.624], [1.779, 9.11, 23.198], [9.69, 3.86, 22.1], [1.802, 0.824, 15.871], [8.324, 7.363, 23.574], [8.324, 0.361, 23.572], [7.15, 9.695, 17.816], [8.408, 8.946, 19.303], [4.442, 0.364, 22.096], [1.518, 4.449, 16.781], [5.553, 9.114, 21.809], [6.46, 1.848, 18.687], [8.275, 5.615, 21.614], [9.058, 0.37, 19.844], [0.111, 6.454, 14.315], [0.158, 6.876, 18.083], [7.043, 8.062, 15.363], [8.675, 5.537, 14.896], [5.37, 1.0, 13.72], [7.454, 10.449, 14.532], [1.615, 2.718, 18.008], [5.84, 8.199, 12.651], [10.365, 5.368, 12.671], [3.644, 1.234, 15.322], [1.853, 7.602, 18.97], [3.741, 0.992, 12.389], [0.201, 1.681, 16.946], [3.076, 4.829, 15.63], [3.189, 2.574, 13.695], [6.771, 6.041, 13.696], [2.99, 10.318, 13.859], [5.668, 9.294, 14.428], [2.109, 6.729, 14.014], [5.648, 7.255, 17.344]]}, "structure_after_r2SCAN": {"cell_angstrom": [10.5, 10.5, 29.0], "elements": "Si Si O O Si O Si O O O O O Si O O O Si O O O O Si O O Si O O O O O Si O O O O O O Si O O Si O O O Si O O O O O O Si O Si O O O Si O Si Si O Si Si Si Si Si O Si O Si O O O O Hf O Hf O O Hf O O Hf Hf Hf O Hf Hf O Hf O O O O O O O O Hf Hf O O O Hf Hf O Hf O O O O O Hf O O Hf Hf O O O Hf O O O O O Hf O O O Hf Hf O O O O Hf Hf Hf O O O O Sc Sc O O O O O O O Sc O Sc Sc O O La O Sc O La", "tags": "11101100101010010100111100111001100011101110011100100000011110100000011022212222111112112111122221212221221222112112221111211121112221221121212111111111111111111111", "positions_angstrom": [[0.679, 7.936, 10.445], [0.721, 4.973, 11.34], [9.622, 7.738, 9.999], [8.092, 8.083, 7.84], [0.181, 2.675, 9.203], [9.897, 8.288, 14.367], [3.524, 4.917, 7.865], [3.116, 3.634, 6.921], [1.71, 8.619, 9.39], [4.098, 6.416, 5.374], [4.325, 3.058, 11.547], [0.769, 2.7, 5.944], [10.392, 0.197, 11.347], [2.774, 8.664, 6.344], [2.64, 6.227, 7.506], [7.639, 1.505, 9.787], [5.498, 5.743, 6.006], [0.204, 4.026, 10.104], [1.29, 6.825, 5.418], [4.812, 10.078, 5.938], [4.104, 8.588, 10.492], [3.32, 3.755, 12.674], [1.215, 6.459, 10.817], [2.709, 0.287, 10.714], [6.309, 0.128, 6.132], [5.06, 5.32, 7.512], [7.599, 5.793, 11.645], [4.05, 5.097, 13.258], [3.544, 4.386, 9.396], [6.863, 2.955, 7.575], [2.055, 2.389, 6.901], [5.157, 2.153, 9.3], [0.26, 0.781, 12.815], [10.346, 6.828, 7.759], [1.585, 2.335, 8.459], [8.13, 5.674, 8.853], [0.607, 9.17, 11.557], [7.509, 0.478, 11.036], [7.161, 2.432, 14.771], [6.619, 6.899, 5.95], [6.784, 1.172, 13.857], [-0.006, 1.342, 10.174], [6.278, 7.246, 10.003], [3.594, 10.123, 8.373], [2.75, 7.057, 6.113], [-0.205, 3.207, 15.709], [6.049, 4.515, 10.086], [6.308, 9.916, 10.768], [6.418, 1.572, 5.372], [9.166, 7.465, 5.518], [7.316, 1.404, 12.34], [3.431, 10.082, 6.766], [10.021, 4.987, 6.007], [7.791, 7.989, 6.232], [2.642, 0.963, 6.402], [6.151, 4.342, 5.398], [6.517, 0.387, 7.717], [3.155, 6.04, 14.393], [8.869, 10.169, 11.226], [3.013, 9.539, 9.748], [4.782, 3.545, 10.035], [9.66, 3.036, 7.928], [7.053, 5.789, 10.147], [9.029, 7.041, 8.679], [10.364, 6.546, 6.148], [6.956, 3.012, 5.942], [6.589, 1.735, 8.602], [8.534, 3.008, 5.545], [9.867, 3.431, 6.353], [2.007, 4.162, 11.906], [5.648, 8.416, 10.94], [7.341, 9.453, 5.679], [5.51, 7.066, 23.423], [7.902, 8.815, 21.416], [2.702, 0.065, 23.37], [5.119, 3.425, 18.032], [5.181, 1.816, 21.612], [9.319, 0.062, 21.901], [5.509, 0.066, 23.423], [2.653, 8.817, 21.414], [8.477, 8.977, 15.604], [9.686, 0.063, 15.475], [1.033, 4.946, 18.426], [2.528, 1.66, 19.164], [0.769, 9.978, 14.188], [6.654, 8.815, 23.0], [8.759, 5.143, 17.577], [7.951, 1.951, 19.27], [4.068, 7.066, 21.896], [3.944, 5.164, 17.821], [2.588, 8.864, 19.306], [9.169, 8.334, 17.43], [3.864, 8.8, 17.803], [5.181, 5.315, 21.611], [2.652, 1.817, 21.414], [0.26, 0.062, 23.426], [2.652, 5.319, 21.414], [6.267, 4.286, 16.651], [7.95, 3.566, 23.375], [7.876, 5.265, 19.344], [1.406, 5.313, 23.001], [5.509, 3.567, 23.425], [-0.07, 8.814, 21.613], [0.389, 5.984, 16.098], [6.655, 5.315, 23.002], [1.405, 1.813, 23.001], [4.32, 7.057, 14.914], [6.654, 1.814, 23.002], [0.26, 3.564, 23.429], [2.701, 3.565, 23.369], [4.768, 10.228, 15.872], [3.854, 7.115, 19.838], [7.902, 1.817, 21.417], [8.214, 3.782, 16.03], [3.845, 1.772, 17.407], [2.702, 7.066, 23.372], [9.318, 7.063, 21.902], [4.069, 3.566, 21.897], [3.978, 0.144, 19.689], [9.073, 3.56, 19.85], [6.792, 6.97, 19.017], [2.7, 5.534, 19.33], [-0.07, 5.313, 21.614], [6.492, 3.832, 19.406], [8.675, 2.147, 17.433], [9.237, 6.978, 19.75], [-0.071, 1.814, 21.616], [5.061, -0.016, 17.826], [3.607, 3.492, 19.695], [1.448, 0.005, 18.997], [0.262, 7.063, 23.426], [1.406, 8.812, 23.0], [9.318, 3.563, 21.902], [1.59, 0.56, 15.703], [7.951, 7.066, 23.376], [7.951, 0.064, 23.374], [6.711, 9.354, 17.8], [8.063, 8.648, 19.133], [4.069, 0.067, 21.898], [1.266, 4.249, 16.562], [5.18, 8.816, 21.61], [6.162, 1.579, 18.444], [7.902, 5.318, 21.416], [8.729, 0.072, 19.668], [-0.151, 6.26, 14.157], [-0.177, 6.606, 17.914], [6.8, 7.803, 15.245], [8.439, 5.281, 14.736], [5.194, 0.772, 13.575], [7.224, 10.204, 14.457], [1.366, 2.503, 17.778], [5.72, 8.072, 12.529], [10.211, 5.187, 12.536], [3.42, 1.049, 15.22], [1.486, 7.328, 18.832], [3.584, 0.897, 12.309], [-0.035, 1.437, 16.739], [2.767, 4.797, 15.387], [3.1, 2.48, 13.648], [6.567, 5.904, 13.581], [2.814, 10.166, 13.69], [5.397, 9.047, 14.324], [1.842, 6.747, 13.838], [5.317, 7.032, 17.224]]}, "run_times": ["melt and quench of 2 cells with the learned potential PET-MAD, 64 runs (164 atoms): 1,986 to 5,424 s each on 4 vCPUs (AMD EPYC, Intel Xeon).", "r²SCAN relaxation, 128 runs (164 atoms): 110 to 802 s each on 16 vCPUs (AMD EPYC, Intel Xeon).", "HSE06 single point, 4 runs (164 atoms): 373 to 626 s each on 16 vCPUs (AMD EPYC, Intel Xeon)."]}